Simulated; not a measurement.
{"formula": "Mg2PaN3", "space_group": "Immm", "property": "relaxed structure and formation energy", "method": {"name": "r²SCAN", "program": "dft", "known_error": "On compounds of Pa to Cm in our tests, with or without rVV10, it missed over 50 measured formation enthalpies by 0.07 to 0.08 eV per atom and 147 volumes by 2.2% on average. Its competing phases and elements may have used any of our builds. Put on one zero, their energies agreed within 0.13 meV per atom in nine of ten, but about one magnetic run in fifty ended in another state."}, "notes": ["A learned potential took the relaxation's first steps, and DFT finished it. No distortion of lower symmetry was looked for, except any that an order of spins or orbitals brings, so the crystal may be unstable against one.", "The values with spin–orbit coupling rest on a further run, with no atom moved. All the others leave it out. With Pa to Cm we haven't tested the coupling's effect on the formation energy against measurement, and it can differ much between functionals and between programs.", "The hull is built from a list of measured and predicted phases of these elements, in the same method. Most of those were relaxed by a learned potential and then loosely by DFT, which in a few left the potential's cell as it was.", "In our tests the cohesive energies of Th to Cm missed by up to 1 eV per atom.", "A label such as N1 counts that element's sites, in the structure's order.", "The formation energy is relative to hcp Mg, tetragonal Pa and N₂ molecules.", "Few compounds of Pa have been made, so a missing competing phase is likelier than usual.", "Protactinium has no stable isotope, so this crystal is radioactive.", "The gap in r²SCAN is typically 20 to 30% too narrow, by our tests.", "With spin–orbit coupling a gap in r²SCAN is usually too narrow, so it needn't be nearer the real one than the gap without."], "values": {"formation_energy_eV_per_atom": -1.424, "energy_above_hull_meV_per_atom": 0, "cohesive_energy_eV_per_atom": 5.45, "band_gap_eV": 1.98, "gap_is_direct": false, "least_direct_gap_eV": 2.46, "density_g_per_cm3": 7.13, "volume_Å3_per_atom": 12.49, "magnetic_order": "none", "formation_energy_with_spin_orbit_eV_per_atom": -1.442, "band_gap_with_spin_orbit_eV": 1.78, "least_direct_gap_with_spin_orbit_eV": 2.19, "dimensions_of_bonding": 3, "is_polar": false, "nearest_neighbours_Å": {"Mg–N": 2.26, "Pa–N": 2.26}, "neighbours": {"Mg": "6 N (2 at 2.26, 2 at 2.36 and 2 at 2.39 Å) [MgN₆ octahedron]", "Pa": "6 N (2 at 2.26 and 4 at 2.31 Å), 10 Mg (2 at 3.20 and 8 at 3.29 Å) and 2 Pa at 3.41 Å [PaN₆ octahedron, angles 85 to 95°]", "N1": "2 Pa at 2.26 Å and 4 Mg at 2.39 Å", "N2": "4 Mg (2 at 2.26 and 2 at 2.36 Å) and 2 Pa at 2.31 Å"}, "shortest_distances_of_other_pairs_Å": {"Mg–Mg": 3.21}, "lowest_mixture_of_other_formulas": [{"formula": "Mg3N2", "space_group": "Ia-3", "share_of_atoms": 0.556, "formation_energy_eV_per_atom": -0.922, "structure_is_from": "the Materials Project"}, {"formula": "Pa7N12", "space_group": "R-3", "share_of_atoms": 0.31, "formation_energy_eV_per_atom": -1.9, "structure_is_by_analogy": true}, {"formula": "Pa16N25", "space_group": "R3", "share_of_atoms": 0.134, "formation_energy_eV_per_atom": -1.964, "structure_is_by_analogy": true}], "energy_above_that_mixture_meV_per_atom": -59}, "structure": {"cell": {"a": 3.411, "b": 4.512, "c": 9.736}, "sites": [["Mg", "4i", 0, 0, 0.3283], ["Pa", "2a", 0, 0, 0], ["N", "2d", 0.5, 0, 0.5], ["N", "4j", 0.5, 0, 0.1602]], "relaxed_in": "r²SCAN", "before_relaxation": {"source": "a guess, made by putting other elements into another crystal's structure, and relaxing or resizing it with learned potentials", "space_group": "Immm", "cell": {"a": 3.41, "b": 4.505, "c": 9.755}, "sites": [["Mg", "4i", 0, 0, 0.3271], ["Pa", "2a", 0, 0, 0], ["N", "2d", 0.5, 0, 0.5], ["N", "4j", 0.5, 0, 0.1608]]}}, "notes_on_the_results": {"notes": ["Through its 6 N, Mg shares edges with 7 Mg and 5 Pa, and corners with 4 Mg (Mg–N–Mg 174 to 180°) and 2 Pa. Through its 6 N, Pa shares edges with 10 Mg and 2 Pa, and corners with 4 Mg and 2 Pa (Pa–N–Pa 180°).", "Another structure of this formula, one from Alexandria in space group Pnma, lies 19 meV per atom above the crystal.", "The relaxed crystal is itself among the listed phases, one built by analogy with a form of Ca₂PaN₃.", "No moments survive from a start with parallel spins.", "The band gap is indirect, from the zone-boundary point k = (0.5, 0, 0.5) to a point near k = (0, 0.38, 1). The least direct gap lies at a point near k = (0.17, 0, 1). Here k is in the reciprocal axes of the conventional cell."]}, "run_times": {"relaxation_and_ground_state": ["The learned potential PET-MAD, first guess at the structure, which DFT may not use (6 atoms): 12 s on 4 vCPUs (AMD EPYC).", "r²SCAN single point, 3 runs (6 atoms): from 5 s (72 k-points) to 7 s (480 k-points) on 4 vCPUs, summing to 18 s.", "r²SCAN relaxation (6 atoms, 128 k-points, 7 steps): 8 s on 4 vCPUs (Intel Xeon).", "r²SCAN single point with band energies, 2 runs (6 atoms, 128 k-points): 3 s (bands at 33 k-points) and 4 s (bands at 133 k-points) on 4 vCPUs (AMD EPYC).", "r²SCAN+SOC single point with band energies (6 atoms, 72 k-points, bands at 12 k-points): 5 s on 4 vCPUs (AMD EPYC).", "r²SCAN+SOC single point with band energies (6 atoms, 72 k-points, with a search for the band edges over many further k-points): 7 s on 16 vCPUs (Intel Xeon).", "Together these used 5.2 vCPU-minutes."]}}